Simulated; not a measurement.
{"formula": "La4GaSn3", "space_group": "Pmm2", "property": "plasma frequency and Fermi velocity", "method": {"name": "r²SCAN", "program": "The DFT code and BoltzTraP2 26.3.1", "known_error": "In our tests on 28 metals, its plasma frequencies missed the measured ones by 13% in the median and were mostly too high, most of all in the magnets Fe and FeSn, at 1.7 and 2.6 times the measured."}, "notes": ["BoltzTraP2 interpolated the bands from 1417 irreducible k-points. The sums over the Fermi surface are at 300 K, without spin–orbit coupling. The plasma frequency is Drude's, unscreened. All electrons are taken to have one mean free path λ, which isn't calculated. Correlations that make electrons heavier are left out.", "These are the figures of the magnetic order that is given, and can change much with that order.", "The remaining notes are on the crystal's structure and ground state.", "r²SCAN can give a metal moments that are too large, or that the real one lacks, and can choose the wrong order."], "values": {"plasma_frequency_eV": 2.1, "rms_fermi_velocity_1e5_m_per_s": 3.21, "resistivity_times_mean_free_path_1e-16_ohm_m2": 39.0, "lowest_plasma_frequency_eV": 0.9, "highest_plasma_frequency_eV": 3.27, "resistivity_times_mean_free_path_along_best_axis_1e-16_ohm_m2": 16.8, "resistivity_times_mean_free_path_along_worst_axis_1e-16_ohm_m2": 208}, "structure": {"cell": {"a": 4.417, "b": 4.758, "c": 11.93}, "sites": [["La", "1a", 0, 0, 0], ["La", "1b", 0, 0.5, 0.488], ["La", "1c", 0.5, 0, 0.7121], ["La", "1d", 0.5, 0.5, 0.2173], ["Ga", "1a", 0, 0, 0.2751], ["Sn", "1b", 0, 0.5, 0.7688], ["Sn", "1c", 0.5, 0, 0.4249], ["Sn", "1d", 0.5, 0.5, 0.9377]], "relaxed_in": "r²SCAN", "starting_structure": "a calculated one from the Alexandria database"}, "ground_state": {"method": "r²SCAN", "program": "dft", "energy_above_hull_meV_per_atom": 33, "magnetic_order": "antiferromagnetic"}, "notes_on_the_results": {"notes": ["The plasma frequency is 3.27 eV along a, 1.33 along b and 0.90 along c, with a root mean square of 2.10. On their own k-mesh, these sums have 0.51 states per eV and atom at the Fermi level.", "The resistivity times λ is 16.8 × 10⁻¹⁶ Ω m² along a, 78.7 along b and 208 along c, with a harmonic mean of 39.0."]}, "run_times": {"this_property": ["r²SCAN single point with band energies, 10 runs (16 atoms, 216 k-points, spin-polarised): from 82 s (bands at 45 k-points) to 5.9 min (bands at 708 k-points) on 16 vCPUs (AMD EPYC), summing to 44 min.", "BoltzTraP2, band interpolation and Boltzmann transport, 5 runs (16 atoms, 20 bands): from 3 s (45 irreducible k-points) to 14 s (1,417 irreducible k-points) on 4 vCPUs (AMD EPYC), summing to 29 s.", "Together these used 12 vCPU-hours."]}}